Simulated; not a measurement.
{"formula": "Fe2SiO4", "space_group": "R-3", "property": "magnetic ground state among collinear orders", "method": {"name": "r²SCAN+U (U = 2.5 eV on Fe)", "program": "dft", "known_error": "On oxides and halides with a U in our tests, it told rightly whether a magnet has a net moment or is an antiferromagnet in 158 of 184, missed measured ordered moments by 0.3 μB on average, and gave an order to 10 of 11 that really have none. Its competing phases and elements may have used one too. Put on one zero, their energies agreed within 0.13 meV per atom in nine of ten, but about one magnetic run in fifty ended in another state."}, "notes": ["The moments are spins alone, and a site's is that within a sphere whose radius is about 0.4 of its atom's shortest bond.", "A label such as Fe1 counts that element's sites, in the structure's order.", "The measured crystal that matches it was made under high pressure, and may be only metastable at normal pressure.", "A real form can lie above another if it is made at high pressure or temperature. DFT can also misrank two forms, as r²SCAN puts rutile above anatase, and hcp Co above bcc.", "In our tests on oxides, the gap in r²SCAN with a U missed measured ones by 0.5 eV on average, and was about as often too wide as too narrow.", "With a U, an order of the d orbitals can distort a crystal far more than it really does."], "caution": "Some of these results are doubtful; see the notes after them.", "structure": {"cell": {"a": 5.819, "c": 14.362}, "sites": [["Fe", "3a", 0, 0, 0], ["Fe", "9d", 0.5, 0, 0.5], ["Si", "6c", 0, 0, 0.375], ["O", "6c", 0, 0, 0.2604], ["O", "18f", 0.0243, 0.5063, 0.2529]], "relaxed_in": "r²SCAN+U (U = 2.5 eV on Fe)", "starting_structure": "a measured one from the Crystallography Open Database"}, "values": {"magnetic_order": "antiferromagnetic", "kind_of_order_is_decided_in_this_method": true, "net_moment_μB_per_formula_unit": 0.0, "site_moments_μB": {"Fe1": [3.5, -3.5], "Fe2": [3.48, -3.48], "O1": [0.08, -0.08], "O2": [0.09, -0.09, 0.03, -0.03]}, "list_of_orders": [{"order": "the ground state's order (spins opposed in none of the Fe2–Fe2 pairs at 2.91 Å and half of the Fe1–Fe2 pairs at 2.93 Å)", "energy_meV_per_magnetic_atom": -5.4}, {"order": "spins opposed in none of the Fe2–Fe2 pairs at 2.91 Å and all of the Fe1–Fe2 pairs at 2.93 Å", "energy_meV_per_magnetic_atom": -3.5}, {"order": "spins opposed in 1/3 of the Fe2–Fe2 pairs at 2.91 Å and 1/6 of the Fe1–Fe2 pairs at 2.93 Å", "energy_meV_per_magnetic_atom": -1.2}, {"order": "parallel spins", "energy_meV_per_magnetic_atom": 0}]}, "ground_state": {"method": "r²SCAN+U", "program": "dft", "energy_above_hull_meV_per_atom": 16}, "notes_on_the_results": {"notes": ["By their coarse meshes of k-points, the list's energies can be several meV off.", "The crystal's structure is within 0.1 Å of space group Fd-3m.", "The crystal's relaxation began in space group Fd-3m with 14 atoms in the primitive cell, and didn't keep that symmetry.", "The crystal lies 16 meV per atom above another structure of this formula, a measured one (COD 9000469) in space group Pnma.", "The lowest calculated mixture of competing phases rests on the fitted energy of Fe, with which that metal's compounds are usually off by 0.1 eV for each of its atoms, and seldom by over 0.3. Alloys and other metal-rich compounds of Fe are left out in r²SCAN+U, and one of them might lower the mixture.", "Spins are opposed in all of the Fe1–Fe2 pairs at 2.91 Å and in none at 2.93 Å. The spins form (001) layers 2.4 Å apart, two up and two down. In the usual cubic axes of the undistorted crystal, they are (111) layers.", "This is the lowest state found from ten collinear starts. The list's distances and energies, per Fe, are from rougher runs with fewer k-points, on the structure relaxed from parallel spins. With the two compared states relaxed and with the full k-points, this state lies 5.7 meV per Fe below parallel spins. The list leaves out further states, from −0.5 up.", "The electrons with a U may settle in several states, and this is the lowest that a search found in this cell. The orbitals with a U have less symmetry than the starting structure, and the atoms were free to follow."]}}